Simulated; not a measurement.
{"formula": "CoTe2O5", "space_group": "Pnma", "property": "refractive index and optical absorption", "method": {"name": "r²SCAN+U by independent particles, moved to HSE06's gap, without excitons, local fields, phonons or spin–orbit coupling", "program": "dft", "known_error": "We have no test on magnets, and in our tests on 54 other crystals with direct gaps over 1.2 eV, it missed the refractive index measured below the gap by 3% on average."}, "notes": ["In a magnet one shift for all transitions is crude, and those within an ion's own shell, which colour many such crystals, are missing. If p, d or f levels of Te form a band edge, spin–orbit coupling mixes them, which can brighten a weak or forbidden transition, though not one that parity forbids, and can shrink the spread between polarisations.", "Spin–orbit coupling, which is left out, narrows the band gap by an estimated 0.07 eV, and may move the onsets by as much.", "The onsets share the error of HSE06's gap. In our tests on 44 magnetic insulators of 3d metals, HSE06 missed the measured gap, mostly an edge of absorption, by 0.7 eV on average, and was usually too wide.", "The remaining notes are on the crystal's structure and ground state.", "In our tests on oxides, the gap in r²SCAN with a U missed measured ones by 0.5 eV on average, and was about as often too wide as too narrow.", "r²SCAN+U can choose the wrong magnetic order, or give one to a crystal that really has none."], "values": {"refractive_index_at_long_wavelengths": 2.11, "electronic_permittivity": 4.44, "refractive_index_at_589_nm": 2.18, "refractive_index_at_589_nm_by_polarisation": {"along a": 2.19, "along b": 2.25, "along c": 2.11}, "birefringence_at_long_wavelengths": 0.123, "birefringence_at_589_nm": 0.144, "abbe_number": 20, "onset_of_direct_absorption_at_1_per_μm_eV": 3.86, "onset_above_band_gap_eV": 0.15, "onset_of_direct_absorption_at_10_per_μm_eV": 4.13, "direct_absorption_at_589_nm_per_μm": 0, "efficiency_of_an_ideal_solar_cell_0.5_μm_thick_by_direct_absorption_percent": 0.3}, "structure": {"cell": {"a": 8.949, "b": 12.222, "c": 8.626}, "sites": [["Co", "8d", 0.012, 0.1206, 0.0172], ["Te", "4c", 0.1034, 0.25, 0.7024], ["Te", "4c", 0.3282, 0.25, 0.1833], ["Te", "8d", 0.1496, 0.5131, 0.3394], ["O", "4c", 0.1179, 0.25, 0.1605], ["O", "4c", 0.4723, 0.25, 0.6261], ["O", "8d", 0.0142, 0.6325, 0.3985], ["O", "8d", 0.1197, 0.5113, 0.1234], ["O", "8d", 0.16, 0.6308, 0.8224], ["O", "8d", 0.1865, 0.1081, 0.8513]], "relaxed_in": "r²SCAN+U (U = 2.3 eV on Co)", "starting_structure": "a calculated one from the Materials Project"}, "ground_state": {"method": "r²SCAN+U", "program": "dft", "energy_above_hull_meV_per_atom": 14, "magnetic_order": "antiferromagnetic"}, "notes_on_the_results": {"notes": ["Every transition is moved up by 0.74 eV, which makes the least direct gap 3.73 eV, as in HSE06. The band gap in HSE06 is 3.71 eV, and without phonons nothing is absorbed between the two.", "The transition across r²SCAN+U's least direct gap, at Γ, is weak: its Kane energy 2|p|²/m is 0.12 eV, as a mean over polarisations (0.35 along a, 0.00 along b and 0.02 along c). The first transition at that point whose mean Kane energy is 1 eV or more lies 0.54 eV higher.", "Some polarisation reaches 1 per μm at 3.76 eV, and at 3.97 eV all of them do, a spread of 0.21 eV. By axis, it is first reached at 3.76 eV along a, 3.97 eV along b and 3.90 eV along c.", "Up to 11 eV, the mean ε₂, smoothed by 0.1 eV, has a peak of 5.3 at 6.3 eV."]}, "run_times": {"this_property": ["HSE06 single point with band energies (64 atoms, 4 k-points, bands at 5 k-points, spin-polarised): 4.5 min on 32 vCPUs (Intel Xeon).", "r²SCAN+U single point with independent-particle optics (64 atoms, 54 k-points, 553 bands, k·p interpolation between the k-points, spin-polarised): 13 min on 16 vCPUs (Intel Xeon).", "r²SCAN+U single point with independent-particle optics (64 atoms, 54 k-points, 1 k-point for the optics, 141 empty bands, spin-polarised): 20 min on 16 vCPUs (Intel Xeon).", "Together these used 11 vCPU-hours."]}}